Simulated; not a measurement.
{"formula": "NiCoTe2", "space_group": "Ibam", "property": "electric field gradients and quadrupole couplings", "method": {"name": "r²SCAN+rVV10", "program": "our DFT code", "known_error": "In our tests on 74 crystals, none a known magnet or with a U, 83 quadrupole couplings lay typically 10% from the measured ones, but small ones can be far off, and in four salts with nearly degenerate d orbitals Fe's Mössbauer splittings were mostly 1.6 to 3 times too large."}, "notes": ["The gradients are for atoms at rest. Vzz is the tensor's principal value of largest size. A coupling is the size of eQVzz/h, for the isotope's tabulated quadrupole moment Q (Stone, IAEA, INDC(NDS)-0833, 2021).", "Spin–orbit coupling is left out, which can move the gradients at and beside Te. In our tests it moved some heavy elements' by next to nothing, and Bi's in Bi₂Se₃ by over half.", "The gradient at Ni is less sure than the known error says. In our repeats of gradients over 0.3 × 10²¹ V/m² that passed our other checks, our DFT code's and VASP's sizes differed by over a quarter at 17 of 48 sites of Ni and 12 of 44 of Ir, against 4% of all others.", "The gradients are those of the magnetic state, whose order, uneven filling of the orbitals or slight distortion can give a site a gradient or an asymmetry that the structure's symmetry forbids. Where it makes a site's atoms differ, the largest is given. An NQR line leaves out the hyperfine field of that order, which would split it.", "The remaining notes are on the crystal's structure and ground state.", "r²SCAN+rVV10 can give a metal moments that are too large, or that the real one lacks, and can choose the wrong order.", "r²SCAN puts the magnetic metals Cr, Fe and Co too low in energy beside many of their compounds, so this crystal's energy above the hull may be too high."], "caution": "Some of these results are doubtful; see the notes after them.", "structure": {"cell": {"a": 5.351, "b": 12.343, "c": 5.203}, "sites": [["Ni", "4a", 0, 0, 0.25], ["Co", "4b", 0.5, 0, 0.25], ["Te", "8j", 0.2521, 0.3633, 0]], "relaxed_in": "r²SCAN+rVV10", "starting_structure": "a calculated one from the Alexandria database"}, "values": {"sites": {"Ni": {"Vzz_1e21_V_per_m2": 0.67, "asymmetry": 0.73, "isotope": "61Ni", "quadrupole_coupling_size_MHz": 2.64, "highest_NQR_line_MHz": 1.43}, "Co": {"Vzz_1e21_V_per_m2": -1.7, "asymmetry": 0.96, "Vzz_axis": "along b", "isotope": "59Co", "quadrupole_coupling_size_MHz": 17.3, "highest_NQR_line_MHz": 3.33}, "Te": {"Vzz_1e21_V_per_m2": -15.8, "asymmetry": 0.07}}}, "ground_state": {"method": "r²SCAN+rVV10", "program": "our DFT code", "energy_above_hull_meV_per_atom": 113, "magnetic_order": "antiferromagnetic"}, "notes_on_the_results": {"notes": ["By Löwdin's projections, Co's d orbitals hold 7.82 electrons, and dxy + dx²−y² − (dxz + dyz)/2 − dz² is −0.09, with z along the axis of Vzz. These counts move charge from anions to cations, so they compare only between sites with like neighbours, and to about 0.03 electron. A positive imbalance makes Vzz more positive, but uneven p orbitals, which aren't counted, often outweigh it.", "At Ni and Te, a coarser mesh of k-points may change the gradient by up to a quarter, or by 0.04 × 10²¹ V/m² where it is small.", "Where the asymmetry is near 1, Vzz's sign and axis say little.", "The remaining notes are on the crystal's structure and ground state.", "Another structure of this formula, one from the Materials Project in space group P-3m1, lies 10 meV per atom below the crystal.", "Against the structure on which the magnetic orders were first compared, the lowest one's relaxation strains the crystal by up to 3.0%."]}, "run_times": {"this_property": ["Our DFT code, r²SCAN+rVV10 single point with electric field gradients, 2 runs (16 atoms, spin-polarised): 1.8 min (252 k-points) and 3.3 min (576 k-points) on 16 vCPUs (Intel Xeon).", "Our DFT code, r²SCAN+rVV10 single point (16 atoms, 294 k-points, spin-polarised): 68 s on 16 vCPUs (AMD EPYC).", "Together these used 99 vCPU-minutes."]}}